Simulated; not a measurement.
{"formula": "CaLaV2O6", "space_group": "Pm", "property": "refractive index and optical absorption", "method": {"name": "r²SCAN+U by independent particles, moved to HSE06's gap, without excitons, local fields, phonons or spin–orbit coupling", "program": "dft", "known_error": "We have no test on magnets, and in our tests on 54 other crystals with direct gaps over 1.2 eV, it missed the refractive index measured below the gap by 3% on average."}, "notes": ["HSE06 can hold up moments and open a false gap in a compound that is really a metal, as many with one d electron or a mixed valence are.", "The onsets share the error of HSE06's gap. In our tests on seven magnetic oxides of Ti or V, HSE06's gap was 0.9 to 2.2 eV wider than the measured one.", "Coordinates of k are in the reciprocal axes of the conventional cell.", "The remaining notes are on the crystal's structure and ground state.", "In our tests on oxides, the gap in r²SCAN with a U missed measured ones by 0.5 eV on average, and was about as often too wide as too narrow.", "r²SCAN+U can choose the wrong magnetic order, or give one to a crystal that really has none.", "With a U, an order of the d orbitals can distort a crystal far more than it really does."], "caution": "Some of these results are doubtful; see the notes after them.", "structure": {"cell": {"a": 5.438, "b": 7.734, "c": 5.446, "beta": 90.43}, "sites": [["Ca", "1a", 0, 0, 0], ["Ca", "1b", 0.498, 0.5, 0.5732], ["La", "1a", 0.4873, 0, 0.5085], ["La", "1b", 0.9886, 0.5, 0.0593], ["V", "2c", 0.4921, 0.2495, 0.035], ["V", "2c", 0.9913, 0.2503, 0.5349], ["O", "1a", 0.5691, 0, 0.0466], ["O", "1a", 0.9292, 0, 0.5543], ["O", "1b", 0.0637, 0.5, 0.5223], ["O", "1b", 0.4251, 0.5, 0.0178], ["O", "2c", 0.2042, 0.2101, 0.2514], ["O", "2c", 0.2816, 0.2179, 0.7659], ["O", "2c", 0.6928, 0.2865, 0.3103], ["O", "2c", 0.7715, 0.2851, 0.8138]], "relaxed_in": "r²SCAN+U (U = 1 eV on V)", "starting_structure": "a guess, made by putting other elements into another crystal's structure, and relaxing or resizing it with learned potentials"}, "values": {"refractive_index_at_long_wavelengths": 2.61, "electronic_permittivity": 6.89, "refractive_index_at_589_nm": 2.39, "refractive_index_at_589_nm_by_polarisation": {"at 39° from c": 2.88, "at 39° from a": 1.84, "along b": 2.47}, "birefringence_at_long_wavelengths": 0.663, "birefringence_at_589_nm": 1.031, "abbe_number": null, "onset_of_direct_absorption_at_1_per_μm_eV": 1.78, "onset_above_band_gap_eV": 0.19, "onset_of_direct_absorption_at_10_per_μm_eV": 1.82, "direct_absorption_at_589_nm_per_μm": 44, "efficiency_of_an_ideal_solar_cell_0.5_μm_thick_by_direct_absorption_percent": 23.8}, "ground_state": {"method": "r²SCAN+U", "program": "dft", "energy_above_hull_meV_per_atom": 0, "magnetic_order": "antiferromagnetic"}, "notes_on_the_results": {"notes": ["Every transition is moved up by 1.05 eV, which makes the least direct gap 1.75 eV, as in HSE06. The band gap in HSE06 is 1.58 eV, and without phonons nothing is absorbed between the two.", "The transition across r²SCAN+U's least direct gap, at the zone-boundary point k = (0.5, 0, −0.5), is forbidden or nearly so: its Kane energy 2|p|²/m is under 0.01 eV. No transition at that point up to 3.0 eV higher has a mean Kane energy of 1 eV. But absorption is strong just above that gap, so the transition across the least direct gap doesn't describe the edge.", "Some polarisation reaches 1 per μm at 1.77 eV, and at 2.03 eV all of them do, a spread of 0.26 eV. The first polarisation lies at 18° from a and the last along b, 90° apart.", "Up to 9 eV, the mean ε₂, smoothed by 0.1 eV, has peaks of 14 at 2.0 eV, 3.6 at 3.1 eV, 3.8 at 5.1 eV and 5.0 at 7.2 eV.", "Light of 589 nm lies above the direct gap, so the index there is the real part of a complex one, which we haven't tested and which can change fast with the wavelength. The mean index doesn't rise from 656 nm to 486, where it is 4.20 and 1.61, so it has no Abbe number.", "The mean indices, the absorption, its onsets and the efficiency are from n and k averaged over the three principal polarisations, whose permittivities are the eigenvalues of the complex tensor. The electronic permittivity is the mean of those eigenvalues in the static limit, and so needn't be the mean index squared. At 589 nm the three polarisations have indices of 1.78, 2.47 and 2.90, and coefficients 4πk/λ of 34, 1.3 and 96 per μm. The principal polarisations aren't all linear here, so their indices differ from those of linear ones, which give the birefringence. The onsets that are given for single polarisations are for linear ones, which needn't be these. Where the polarisations differ much, a real film or powder can be far from their mean, depending on its grains' size and orientation. Strong transitions at lower photon energies push at least one polarisation's ε₁ near or below zero there. Local fields and those transitions' lifetimes would move and weaken that resonance, so the values at this wavelength are only rough.", "Sunlight (AM1.5G) offers 26.1 mA/cm² above the band gap of 1.58 eV, of which a film 500 nm thick on a mirror, with no reflection at its front, absorbs 20.3 by direct transitions. With only the radiative loss of a perfect absorber with that gap, a film's efficiency would be 23.8%. That is as uncertain as the absorption near the edge.", "The shift exceeds the gap that it corrects, so the strength of the absorption near the edge is uncertain. Where that absorption is strong, the index is uncertain too, even at long wavelengths. In a magnet one shift for all transitions is crude, and those within an ion's own shell, which colour many such crystals, are missing. r²SCAN+U misplaces the f levels of La, so the transitions from or to them are unreliable.", "The remaining notes are on the crystal's structure and ground state.", "The crystal's structure is within 0.1 Å of space group Pmn2_1.", "The crystal's relaxation began in space group Pmn2_1 with 20 atoms in the primitive cell, and didn't keep that symmetry."]}, "run_times": {"this_property": ["HSE06 single point with band energies (20 atoms, 32 k-points, bands at 2 k-points, spin-polarised): 98 s on 16 vCPUs (AMD EPYC).", "r²SCAN+U single point with independent-particle optics (20 atoms, 180 k-points, 190 bands, k·p interpolation between the k-points, spin-polarised): 3.1 min on 16 vCPUs (AMD EPYC).", "r²SCAN+U single point with independent-particle optics (20 atoms, 180 k-points, 1 k-point for the optics, 80 empty bands, spin-polarised): 3.1 min on 16 vCPUs (AMD EPYC).", "Together these used 2.1 vCPU-hours."]}}